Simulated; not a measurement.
{"formula": "Ba2Au2Al6Si3", "space_group": "I4mm", "property": "Bader charges", "method": {"name": "r²SCAN, with Bader's analysis of the density", "program": "our DFT code", "known_error": "In our tests on over 100 crystals, our DFT code's and VASP's mean charges of an element differed by 0.01 e in the median, and by about 0.3 e at most, in perchlorates, where our DFT code's match a calculation with all the electrons."}, "notes": ["Sites are numbered by element in the order of the structure's list, and are given only where an element's atoms differ by 0.05 e or more.", "A Bader charge is not an oxidation state: in a salt it's usually smaller, and in an alloy it also counts how the atoms share the space.", "Our own script averages the atoms' charges, and gives any maximum of the density on a bond between two like atoms of a non-metal or metalloid to those atoms.", "Electrons between the atoms, as in an electride, count as an atom's unless the density has a maximum there.", "The values leave out spin–orbit coupling."], "structure": {"cell": {"a": 4.419, "c": 27.629}, "sites": [["Ba", "2a", 0, 0, 0], ["Ba", "2a", 0, 0, 0.2986], ["Au", "2a", 0, 0, 0.1455], ["Au", "2a", 0, 0, 0.7498], ["Al", "4b", 0, 0.5, 0.0968], ["Al", "4b", 0, 0.5, 0.1994], ["Al", "4b", 0, 0.5, 0.3992], ["Si", "2a", 0, 0, 0.4482], ["Si", "2a", 0, 0, 0.5444], ["Si", "2a", 0, 0, 0.8495]], "relaxed_in": "r²SCAN", "starting_structure": "a calculated one, made by putting other elements into a structure from the Materials Project or the Crystallography Open Database and relaxing it with the learned potential PET-OMat"}, "values": {"mean_charges_e": {"Ba": 1.19, "Au": -3.02, "Al": 1.59, "Si": -1.96}, "charges_of_unlike_sites_e": {"Ba1": 1.16, "Ba2": 1.21, "Au1": -3.75, "Au2": -2.28, "Al1": 1.65, "Al2": 1.67, "Al3": 1.46}, "mean_basin_volumes_Å3": {"Ba": 24.8, "Au": 35.8, "Al": 9.7, "Si": 30.1}}, "ground_state": {"method": "r²SCAN", "program": "our DFT code", "energy_above_hull_meV_per_atom": 33, "magnetic_order": "none"}, "run_times": {"this_property": ["Our DFT code, r²SCAN single point with Bader charges (13 atoms, 324 k-points): 43 s on 4 vCPUs (AMD EPYC)."]}}